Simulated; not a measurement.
{"material": "amorphous Y₀.₇Ta₀.₃O₁.₈ on GaN", "family": "amorphous insulators on GaN and silicon carbide", "design": {"channel": "GaN", "host": "Y", "guest": "Ta", "share": 0.3, "nitrogen": 0}, "what": "one periodic stack of amorphous Y₀.₇Ta₀.₃O₁.₈ and GaN(0001), with two interfaces", "formula": "Ga120Ta11Y25H18N120O74", "method": "Quenched from the melt with the learned potential PET-MAD, and partly relaxed in r²SCAN with the channel's inner planes held. The barriers use this stack's line-up, HSE06 edges for the channel, and dielectric-dependent PBE0 edges for the vibrating glass. The channel is two mirrored halves, whose backs are capped with hydrogen and face each other across a gap.", "check_against_measurements": {"summary": "Barriers for holes were compared with 18 photoemission values from three groups, mostly of simple oxides on GaN. A change of insulator within one group's values was 0.63 eV off, against 1.03 eV for predicting no change, but among the metal oxides alone it was hardly better than predicting no change. Barriers for electrons failed the same check (1.6 eV off, no better than no change), and oxynitrides, the interface's own dipole and the other properties are unchecked.", "properties": {"barrier for holes": {"bar": "missed, with an error in a change of 0.63 eV, where 0.5 was allowed and predicting no change gives 1.03", "least_change_taken_as_resolved": "0.65 eV"}}, "failed": {"barrier for electrons": "an error in a change of 1.63 eV, against a bar of 0.50 and 1.60 for predicting no change"}}, "known_limit": "Against 12 measured cases on GaN and SiC, ten of this method's conduction edges were within about 0.8 eV, as often high as low. MgO's was about 3 eV too low, and that of an oxide of Al and Ti 1.5 eV too high. So a change in the barrier for electrons between insulators was no better than predicting none.", "caveats": ["By our own rule, a cell is partly crystallised if its cations' strongest Bragg peak is over half a perfect crystal's. Glassy ones have 0.15 to 0.4 of it, and some lie between.", "The hybrid's gaps of these glasses can miss those of real films by about 2 eV either way. Silica's is 9.9 eV against a measured 8.9 (Afanas'ev and Stesmans, 2000), and MgO's barriers on GaN are 2.3 eV for holes and 0.1 for electrons, against a measured 1.2 and 2.8 (Supardan and colleagues, 2019)."], "quench_ps": 13.8, "partly_crystallised": false, "strongest_bragg_peak_of_the_cations": 0.248, "barriers_ev": {"electrons": 1.265, "holes": 1.454}, "r2scan_gap_at_one_k_point_ev": 2.409, "largest_force_left_ev_angstrom": 0.103, "structure_from_learned_potential": {"lattice_angstrom": [[9.567, 5.524, 0.0], [-9.567, 5.524, 0.0], [0.0, 0.0, 45.583]], "sites_fractional": [["Ga", 0.0008, 0.5006, 0.6117], ["Ga", 0.1655, 0.83, 0.6158], ["Ga", 0.9971, 0.9967, 0.617], ["Ga", 0.1658, 0.3327, 0.6155], ["Ga", 0.3341, 0.6646, 0.6163], ["Ga", 0.3303, 0.1659, 0.6182], ["Ga", 0.4969, 0.4956, 0.6165], ["Ga", 0.6692, 0.8337, 0.6139], ["Ga", 0.5024, 0.9999, 0.6156], ["Ga", 0.6627, 0.3308, 0.6159], ["Ga", 0.8331, 0.6645, 0.6159], ["Ga", 0.8352, 0.1691, 0.6155], ["N", 0.1705, 0.6678, 0.6007], ["N", 0.3337, 0.9997, 0.6028], ["N", 0.164, 0.1649, 0.6026], ["N", 0.3319, 0.4972, 0.6017], ["N", 0.5, 0.8328, 0.6014], ["N", 0.4957, 0.3289, 0.6017], ["N", 0.6652, 0.6628, 0.6018], ["N", 0.8356, 0.0033, 0.6013], ["N", 0.6673, 0.1665, 0.6017], ["N", 0.8302, 0.4975, 0.6012], ["N", 0.9992, 0.8316, 0.6019], ["N", 0.0014, 0.3325, 0.6005], ["Ga", 0.1683, 0.6678, 0.5582], ["Ga", 0.3335, 0.0005, 0.5594], ["Ga", 0.1666, 0.1663, 0.5594], ["Ga", 0.3332, 0.4996, 0.5589], ["Ga", 0.4997, 0.8333, 0.5587], ["Ga", 0.4989, 0.3324, 0.5591], ["Ga", 0.6663, 0.6655, 0.5588], ["Ga", 0.8343, 0.0009, 0.5587], ["Ga", 0.6668, 0.1667, 0.5588], ["Ga", 0.8321, 0.4996, 0.5584], ["Ga", 0.9999, 0.8333, 0.559], ["Ga", 0.0004, 0.3325, 0.5581], ["N", 0.0, 0.5, 0.5445], ["N", 0.1667, 0.8333, 0.5445], ["N", 0.0, 0.0, 0.5445], ["N", 0.1667, 0.3333, 0.5445], ["N", 0.3333, 0.6667, 0.5445], ["N", 0.3333, 0.1667, 0.5445], ["N", 0.5, 0.5, 0.5445], ["N", 0.6667, 0.8333, 0.5445], ["N", 0.5, 0.0, 0.5445], ["N", 0.6667, 0.3333, 0.5445], ["N", 0.8333, 0.6667, 0.5445], ["N", 0.8333, 0.1667, 0.5445], ["Ga", 0.0, 0.5, 0.5016], ["Ga", 0.1667, 0.8333, 0.5016], ["Ga", 0.0, 0.0, 0.5016], ["Ga", 0.1667, 0.3333, 0.5016], ["Ga", 0.3333, 0.6667, 0.5016], ["Ga", 0.3333, 0.1667, 0.5016], ["Ga", 0.5, 0.5, 0.5016], ["Ga", 0.6667, 0.8333, 0.5016], ["Ga", 0.5, 0.0, 0.5016], ["Ga", 0.6667, 0.3333, 0.5016], ["Ga", 0.8333, 0.6667, 0.5016], ["Ga", 0.8333, 0.1667, 0.5016], ["N", 0.1667, 0.6667, 0.4875], ["N", 0.3333, 1.0, 0.4875], ["N", 0.1667, 0.1667, 0.4875], ["N", 0.3333, 0.5, 0.4875], ["N", 0.5, 0.8333, 0.4875], ["N", 0.5, 0.3333, 0.4875], ["N", 0.6667, 0.6667, 0.4875], ["N", 0.8333, 1.0, 0.4875], ["N", 0.6667, 0.1667, 0.4875], ["N", 0.8333, 0.5, 0.4875], ["N", 0.0, 0.8333, 0.4875], ["N", 1.0, 0.3333, 0.4875], ["Ga", 0.1667, 0.6667, 0.4446], ["Ga", 0.3333, 1.0, 0.4446], ["Ga", 0.1667, 0.1667, 0.4446], ["Ga", 0.3333, 0.5, 0.4446], ["Ga", 0.5, 0.8333, 0.4446], ["Ga", 0.5, 0.3333, 0.4446], ["Ga", 0.6667, 0.6667, 0.4446], ["Ga", 0.8333, 1.0, 0.4446], ["Ga", 0.6667, 0.1667, 0.4446], ["Ga", 0.8333, 0.5, 0.4446], ["Ga", 0.0, 0.8333, 0.4446], ["Ga", 1.0, 0.3333, 0.4446], ["N", 0.0, 0.5, 0.4306], ["N", 0.1667, 0.8333, 0.4306], ["N", 0.0, 0.0, 0.4306], ["N", 0.1667, 0.3333, 0.4306], ["N", 0.3333, 0.6667, 0.4306], ["N", 0.3333, 0.1667, 0.4306], ["N", 0.5, 0.5, 0.4306], ["N", 0.6667, 0.8333, 0.4306], ["N", 0.5, 0.0, 0.4306], ["N", 0.6667, 0.3333, 0.4306], ["N", 0.8333, 0.6667, 0.4306], ["N", 0.8333, 0.1667, 0.4306], ["Ga", 0.0, 0.5, 0.3876], ["Ga", 0.1667, 0.8333, 0.3876], ["Ga", 0.0, 0.0, 0.3876], ["Ga", 0.1667, 0.3333, 0.3876], ["Ga", 0.3333, 0.6667, 0.3876], ["Ga", 0.3333, 0.1667, 0.3876], ["Ga", 0.5, 0.5, 0.3876], ["Ga", 0.6667, 0.8333, 0.3876], ["Ga", 0.5, 0.0, 0.3876], ["Ga", 0.6667, 0.3333, 0.3876], ["Ga", 0.8333, 0.6667, 0.3876], ["Ga", 0.8333, 0.1667, 0.3876], ["N", 0.1667, 0.6667, 0.3736], ["N", 0.3333, 1.0, 0.3736], ["N", 0.1667, 0.1667, 0.3736], ["N", 0.3333, 0.5, 0.3736], ["N", 0.5, 0.8333, 0.3736], ["N", 0.5, 0.3333, 0.3736], ["N", 0.6667, 0.6667, 0.3736], ["N", 0.8333, 1.0, 0.3736], ["N", 0.6667, 0.1667, 0.3736], ["N", 0.8333, 0.5, 0.3736], ["N", 0.0, 0.8333, 0.3736], ["N", 1.0, 0.3333, 0.3736], ["H", 0.3333, 1.0, 0.3512], ["H", 0.1667, 0.1667, 0.3512], ["H", 0.3333, 0.5, 0.3512], ["H", 0.5, 0.8333, 0.3512], ["H", 0.6667, 0.6667, 0.3512], ["H", 0.6667, 0.1667, 0.3512], ["H", 0.8333, 0.5, 0.3512], ["H", 0.0, 0.8333, 0.3512], ["H", 1.0, 0.3333, 0.3512], ["Ga", 0.9946, 0.497, 0.0001], ["Ga", 0.1599, 0.8251, 0.0002], ["Ga", 0.9949, 0.9945, 0.0004], ["Ga", 0.1661, 0.3318, 0.9991], ["Ga", 0.3306, 0.6669, 0.0025], ["Ga", 0.3305, 0.1626, 0.0], ["Ga", 0.5005, 0.5069, 0.0012], ["Ga", 0.667, 0.8352, 0.0006], ["Ga", 0.4981, 0.9994, 0.9998], ["Ga", 0.663, 0.3327, 0.9977], ["Ga", 0.8314, 0.6675, 0.0015], ["Ga", 0.8364, 0.167, 0.9966], ["N", 0.1621, 0.6611, 0.015], ["N", 0.3296, 0.9958, 0.0142], ["N", 0.1624, 0.1631, 0.0133], ["N", 0.3302, 0.4984, 0.0146], ["N", 0.5002, 0.8336, 0.0141], ["N", 0.4977, 0.3351, 0.0129], ["N", 0.667, 0.6699, 0.015], ["N", 0.8318, 0.0011, 0.0137], ["N", 0.6684, 0.1681, 0.0125], ["N", 0.8284, 0.4989, 0.0137], ["N", 0.9971, 0.8317, 0.0148], ["N", 0.9991, 0.3314, 0.0133], ["Ga", 0.1657, 0.6659, 0.0573], ["Ga", 0.3329, 0.9993, 0.0568], ["Ga", 0.1662, 0.1663, 0.0565], ["Ga", 0.3325, 0.4992, 0.0572], ["Ga", 0.5005, 0.834, 0.0571], ["Ga", 0.5003, 0.3334, 0.0563], ["Ga", 0.6669, 0.6673, 0.0575], ["Ga", 0.8333, 0.001, 0.0566], ["Ga", 0.6678, 0.1673, 0.0558], ["Ga", 0.8325, 0.4993, 0.0567], ["Ga", 0.0001, 0.8335, 0.0573], ["Ga", 0.9997, 0.3326, 0.0562], ["N", 0.0, 0.5, 0.071], ["N", 0.1667, 0.8333, 0.071], ["N", 0.0, 0.0, 0.071], ["N", 0.1667, 0.3333, 0.071], ["N", 0.3333, 0.6667, 0.071], ["N", 0.3333, 0.1667, 0.071], ["N", 0.5, 0.5, 0.071], ["N", 0.6667, 0.8333, 0.071], ["N", 0.5, 0.0, 0.071], ["N", 0.6667, 0.3333, 0.071], ["N", 0.8333, 0.6667, 0.071], ["N", 0.8333, 0.1667, 0.071], ["Ga", 0.0, 0.5, 0.114], ["Ga", 0.1667, 0.8333, 0.114], ["Ga", 0.0, 0.0, 0.114], ["Ga", 0.1667, 0.3333, 0.114], ["Ga", 0.3333, 0.6667, 0.114], ["Ga", 0.3333, 0.1667, 0.114], ["Ga", 0.5, 0.5, 0.114], ["Ga", 0.6667, 0.8333, 0.114], ["Ga", 0.5, 0.0, 0.114], ["Ga", 0.6667, 0.3333, 0.114], ["Ga", 0.8333, 0.6667, 0.114], ["Ga", 0.8333, 0.1667, 0.114], ["N", 0.1667, 0.6667, 0.128], ["N", 0.3333, 1.0, 0.128], ["N", 0.1667, 0.1667, 0.128], ["N", 0.3333, 0.5, 0.128], ["N", 0.5, 0.8333, 0.128], ["N", 0.5, 0.3333, 0.128], ["N", 0.6667, 0.6667, 0.128], ["N", 0.8333, 1.0, 0.128], ["N", 0.6667, 0.1667, 0.128], ["N", 0.8333, 0.5, 0.128], ["N", 0.0, 0.8333, 0.128], ["N", 1.0, 0.3333, 0.128], ["Ga", 0.1667, 0.6667, 0.1709], ["Ga", 0.3333, 1.0, 0.1709], ["Ga", 0.1667, 0.1667, 0.1709], ["Ga", 0.3333, 0.5, 0.1709], ["Ga", 0.5, 0.8333, 0.1709], ["Ga", 0.5, 0.3333, 0.1709], ["Ga", 0.6667, 0.6667, 0.1709], ["Ga", 0.8333, 1.0, 0.1709], ["Ga", 0.6667, 0.1667, 0.1709], ["Ga", 0.8333, 0.5, 0.1709], ["Ga", 0.0, 0.8333, 0.1709], ["Ga", 1.0, 0.3333, 0.1709], ["N", 0.0, 0.5, 0.185], ["N", 0.1667, 0.8333, 0.185], ["N", 0.0, 0.0, 0.185], ["N", 0.1667, 0.3333, 0.185], ["N", 0.3333, 0.6667, 0.185], ["N", 0.3333, 0.1667, 0.185], ["N", 0.5, 0.5, 0.185], ["N", 0.6667, 0.8333, 0.185], ["N", 0.5, 0.0, 0.185], ["N", 0.6667, 0.3333, 0.185], ["N", 0.8333, 0.6667, 0.185], ["N", 0.8333, 0.1667, 0.185], ["Ga", 0.0, 0.5, 0.2279], ["Ga", 0.1667, 0.8333, 0.2279], ["Ga", 0.0, 0.0, 0.2279], ["Ga", 0.1667, 0.3333, 0.2279], ["Ga", 0.3333, 0.6667, 0.2279], ["Ga", 0.3333, 0.1667, 0.2279], ["Ga", 0.5, 0.5, 0.2279], ["Ga", 0.6667, 0.8333, 0.2279], ["Ga", 0.5, 0.0, 0.2279], ["Ga", 0.6667, 0.3333, 0.2279], ["Ga", 0.8333, 0.6667, 0.2279], ["Ga", 0.8333, 0.1667, 0.2279], ["N", 0.1667, 0.6667, 0.2419], ["N", 0.3333, 1.0, 0.2419], ["N", 0.1667, 0.1667, 0.2419], ["N", 0.3333, 0.5, 0.2419], ["N", 0.5, 0.8333, 0.2419], ["N", 0.5, 0.3333, 0.2419], ["N", 0.6667, 0.6667, 0.2419], ["N", 0.8333, 1.0, 0.2419], ["N", 0.6667, 0.1667, 0.2419], ["N", 0.8333, 0.5, 0.2419], ["N", 0.0, 0.8333, 0.2419], ["N", 1.0, 0.3333, 0.2419], ["H", 0.3333, 1.0, 0.2643], ["H", 0.1667, 0.1667, 0.2643], ["H", 0.3333, 0.5, 0.2643], ["H", 0.5, 0.8333, 0.2643], ["H", 0.6667, 0.6667, 0.2643], ["H", 0.6667, 0.1667, 0.2643], ["H", 0.8333, 0.5, 0.2643], ["H", 0.0, 0.8333, 0.2643], ["H", 1.0, 0.3333, 0.2643], ["O", 0.5148, 0.0034, 0.6572], ["Y", 0.7152, 0.8886, 0.8159], ["O", 0.6864, 0.8458, 0.6536], ["Y", 0.2087, 0.3569, 0.7592], ["O", 0.4285, 0.3952, 0.7711], ["Y", 0.3486, 0.5008, 0.6878], ["O", 0.5952, 0.4574, 0.9033], ["O", 0.9773, 0.2232, 0.7086], ["O", 0.2439, 0.198, 0.9057], ["O", 0.4553, 0.0645, 0.9], ["O", 0.8641, 0.4065, 0.6985], ["O", 0.992, 0.1726, 0.7683], ["Y", 0.3894, 0.2062, 0.7428], ["O", 0.9147, 0.9669, 0.7248], ["O", 0.2979, 0.1417, 0.6581], ["O", 0.9727, 0.7155, 0.8436], ["Y", 0.4085, 0.3528, 0.9337], ["Y", 0.5226, 0.8275, 0.6806], ["O", 0.6467, 0.733, 0.9084], ["O", 0.3603, 0.8118, 0.7139], ["O", 0.4941, 0.0015, 0.9597], ["O", 0.1547, 0.8934, 0.894], ["O", 0.8546, 0.6965, 0.903], ["O", 0.2091, 0.3301, 0.808], ["O", 0.3593, 0.5734, 0.7402], ["Y", 0.0381, 0.8794, 0.7477], ["O", 0.556, 0.8654, 0.8455], ["O", 0.842, 0.5571, 0.7867], ["Ta", 0.9479, 0.3963, 0.8802], ["O", 0.9746, 0.4136, 0.8405], ["O", 0.1496, 0.5195, 0.702], ["O", 0.078, 0.6896, 0.7347], ["O", 0.6794, 0.0069, 0.7113], ["O", 0.5043, 0.5463, 0.9612], ["Ta", 0.8414, 0.089, 0.7408], ["O", 0.3337, 0.785, 0.7716], ["O", 0.3282, 0.1563, 0.9598], ["O", 0.7983, 0.2381, 0.7522], ["Y", 0.6773, 0.187, 0.6857], ["O", 0.491, 0.1133, 0.7154], ["Ta", 0.8195, 0.8161, 0.9348], ["Y", 0.9168, 0.2872, 0.8014], ["O", 0.8356, 0.6567, 0.6572], ["O", 0.3383, 0.6728, 0.9612], ["O", 0.7757, 0.3342, 0.8986], ["O", 0.016, 0.5037, 0.6518], ["Y", 0.6697, 0.1556, 0.9333], ["O", 0.4677, 0.1035, 0.7778], ["Y", 0.0778, 0.0964, 0.8079], ["Y", 0.1533, 0.5074, 0.9349], ["Y", 0.4371, 0.4442, 0.8183], ["O", 0.4351, 0.8, 0.908], ["O", 0.853, 0.2112, 0.6559], ["Y", 0.5085, 0.9647, 0.748], ["O", 0.6977, 0.9568, 0.768], ["O", 0.6416, 0.6554, 0.7972], ["O", 0.0951, 0.4814, 0.7644], ["Ta", 0.8231, 0.6671, 0.8147], ["O", 0.1862, 0.0004, 0.7129], ["O", 0.1756, 0.3348, 0.9581], ["O", 0.141, 0.8009, 0.9611], ["O", 0.6633, 0.3373, 0.9568], ["Ta", 0.6422, 0.6, 0.8753], ["O", 0.9273, 0.9488, 0.9034], ["O", 0.1523, 0.3347, 0.6588], ["O", 0.4255, 0.2458, 0.8323], ["O", 0.0361, 0.5631, 0.9004], ["Y", 0.8188, 0.8245, 0.6853], ["O", 0.6999, 0.2305, 0.8181], ["Y", 0.1287, 0.137, 0.6877], ["O", 0.359, 0.6597, 0.656], ["O", 0.3583, 0.5242, 0.9158], ["Ta", 0.9897, 0.8462, 0.8735], ["Ta", 0.4821, 0.6845, 0.9352], ["O", 0.8194, 0.6767, 0.9598], ["Y", 0.2984, 0.9638, 0.9378], ["O", 0.8469, 0.1597, 0.956], ["Ta", 0.2317, 0.6532, 0.7438], ["Y", 0.847, 0.4682, 0.744], ["Y", 0.015, 0.6534, 0.6848], ["Ta", 0.0085, 0.3651, 0.6791], ["O", 0.5847, 0.6615, 0.7027], ["O", 0.8858, 0.0964, 0.8213], ["O", 0.6454, 0.3226, 0.6562], ["Y", 0.0405, 0.1555, 0.9282], ["O", 0.4842, 0.4728, 0.6565], ["O", 0.6252, 0.4206, 0.7305], ["O", 0.1899, 0.0809, 0.7694], ["O", 0.0972, 0.0112, 0.8505], ["O", 0.9797, 0.4879, 0.9599], ["O", 0.2895, 0.3083, 0.7161], ["Ta", 0.5189, 0.9403, 0.8786], ["Y", 0.3049, 0.1033, 0.8727], ["O", 0.9184, 0.8489, 0.7945], ["O", 0.4293, 0.0079, 0.8449], ["Y", 0.5793, 0.5853, 0.7492], ["O", 0.6696, 0.8258, 0.9583], ["O", 0.9599, 0.966, 0.9593], ["Y", 0.6558, 0.4902, 0.683], ["O", 0.9831, 0.9831, 0.6573], ["O", 0.7863, 0.783, 0.8518], ["O", 0.0393, 0.3204, 0.9011], ["O", 0.4764, 0.5605, 0.8596], ["Ta", 0.5126, 0.149, 0.817], ["O", 0.8556, 0.6781, 0.7151], ["Y", 0.3242, 0.9846, 0.6815], ["O", 0.6921, 0.0462, 0.8933], ["O", 0.1627, 0.8127, 0.6563], ["O", 0.6824, 0.5175, 0.8413], ["Y", 0.8308, 0.5148, 0.9312]]}, "structure_after_r2scan": {"lattice_angstrom": [[9.567, 5.524, 0.0], [-9.567, 5.524, 0.0], [0.0, 0.0, 45.583]], "sites_fractional": [["Ga", 0.0017, 0.5011, 0.6118], ["Ga", 0.1661, 0.8303, 0.6155], ["Ga", 0.997, 0.9967, 0.617], ["Ga", 0.166, 0.3328, 0.6154], ["Ga", 0.3344, 0.6646, 0.6163], ["Ga", 0.3302, 0.166, 0.6181], ["Ga", 0.4973, 0.4959, 0.6162], ["Ga", 0.6695, 0.8339, 0.614], ["Ga", 0.5029, 0.0005, 0.6155], ["Ga", 0.6628, 0.3307, 0.6159], ["Ga", 0.8333, 0.665, 0.6158], ["Ga", 0.8355, 0.1698, 0.6154], ["N", 0.1711, 0.6681, 0.6006], ["N", 0.3342, 0.0004, 0.6028], ["N", 0.1641, 0.165, 0.6026], ["N", 0.3321, 0.4973, 0.6017], ["N", 0.5004, 0.8332, 0.6015], ["N", 0.496, 0.3291, 0.6017], ["N", 0.6657, 0.6633, 0.6017], ["N", 0.8357, 0.0037, 0.6014], ["N", 0.6678, 0.1669, 0.6016], ["N", 0.8309, 0.4978, 0.6014], ["N", 0.9995, 0.8319, 0.6019], ["N", 0.002, 0.333, 0.6005], ["Ga", 0.1684, 0.6678, 0.5582], ["Ga", 0.3337, 0.0007, 0.5594], ["Ga", 0.1665, 0.1663, 0.5594], ["Ga", 0.3332, 0.4997, 0.5589], ["Ga", 0.4997, 0.8334, 0.5588], ["Ga", 0.4989, 0.3324, 0.5591], ["Ga", 0.6664, 0.6656, 0.5588], ["Ga", 0.8343, 0.0011, 0.5587], ["Ga", 0.6669, 0.1668, 0.5588], ["Ga", 0.8321, 0.4997, 0.5585], ["Ga", 0.9999, 0.8333, 0.5589], ["Ga", 0.0005, 0.3326, 0.5581], ["N", 0.0, 0.5, 0.5445], ["N", 0.1667, 0.8333, 0.5445], ["N", 0.0, 0.0, 0.5445], ["N", 0.1667, 0.3333, 0.5445], ["N", 0.3333, 0.6667, 0.5445], ["N", 0.3333, 0.1667, 0.5445], ["N", 0.5, 0.5, 0.5445], ["N", 0.6667, 0.8333, 0.5445], ["N", 0.5, 0.0, 0.5445], ["N", 0.6667, 0.3333, 0.5445], ["N", 0.8333, 0.6667, 0.5445], ["N", 0.8333, 0.1667, 0.5445], ["Ga", 0.0, 0.5, 0.5016], ["Ga", 0.1667, 0.8333, 0.5016], ["Ga", 0.0, 0.0, 0.5016], ["Ga", 0.1667, 0.3333, 0.5016], ["Ga", 0.3333, 0.6667, 0.5016], ["Ga", 0.3333, 0.1667, 0.5016], ["Ga", 0.5, 0.5, 0.5016], ["Ga", 0.6667, 0.8333, 0.5016], ["Ga", 0.5, 0.0, 0.5016], ["Ga", 0.6667, 0.3333, 0.5016], ["Ga", 0.8333, 0.6667, 0.5016], ["Ga", 0.8333, 0.1667, 0.5016], ["N", 0.1667, 0.6667, 0.4875], ["N", 0.3333, 1.0, 0.4875], ["N", 0.1667, 0.1667, 0.4875], ["N", 0.3333, 0.5, 0.4875], ["N", 0.5, 0.8333, 0.4875], ["N", 0.5, 0.3333, 0.4875], ["N", 0.6667, 0.6667, 0.4875], ["N", 0.8333, 1.0, 0.4875], ["N", 0.6667, 0.1667, 0.4875], ["N", 0.8333, 0.5, 0.4875], ["N", 0.0, 0.8333, 0.4875], ["N", 1.0, 0.3333, 0.4875], ["Ga", 0.1667, 0.6667, 0.4446], ["Ga", 0.3333, 1.0, 0.4446], ["Ga", 0.1667, 0.1667, 0.4446], ["Ga", 0.3333, 0.5, 0.4446], ["Ga", 0.5, 0.8333, 0.4446], ["Ga", 0.5, 0.3333, 0.4446], ["Ga", 0.6667, 0.6667, 0.4446], ["Ga", 0.8333, 1.0, 0.4446], ["Ga", 0.6667, 0.1667, 0.4446], ["Ga", 0.8333, 0.5, 0.4446], ["Ga", 0.0, 0.8333, 0.4446], ["Ga", 1.0, 0.3333, 0.4446], ["N", 0.0, 0.5, 0.4306], ["N", 0.1667, 0.8333, 0.4306], ["N", 0.0, 0.0, 0.4306], ["N", 0.1667, 0.3333, 0.4306], ["N", 0.3333, 0.6667, 0.4306], ["N", 0.3333, 0.1667, 0.4306], ["N", 0.5, 0.5, 0.4306], ["N", 0.6667, 0.8333, 0.4306], ["N", 0.5, 0.0, 0.4306], ["N", 0.6667, 0.3333, 0.4306], ["N", 0.8333, 0.6667, 0.4306], ["N", 0.8333, 0.1667, 0.4306], ["Ga", 0.0, 0.5, 0.3876], ["Ga", 0.1667, 0.8333, 0.3876], ["Ga", 0.0, 0.0, 0.3876], ["Ga", 0.1667, 0.3333, 0.3876], ["Ga", 0.3333, 0.6667, 0.3876], ["Ga", 0.3333, 0.1667, 0.3876], ["Ga", 0.5, 0.5, 0.3876], ["Ga", 0.6667, 0.8333, 0.3876], ["Ga", 0.5, 0.0, 0.3876], ["Ga", 0.6667, 0.3333, 0.3876], ["Ga", 0.8333, 0.6667, 0.3876], ["Ga", 0.8333, 0.1667, 0.3876], ["N", 0.1667, 0.6667, 0.3736], ["N", 0.3333, 1.0, 0.3736], ["N", 0.1667, 0.1667, 0.3736], ["N", 0.3333, 0.5, 0.3736], ["N", 0.5, 0.8333, 0.3736], ["N", 0.5, 0.3333, 0.3736], ["N", 0.6667, 0.6667, 0.3736], ["N", 0.8333, 1.0, 0.3736], ["N", 0.6667, 0.1667, 0.3736], ["N", 0.8333, 0.5, 0.3736], ["N", 0.0, 0.8333, 0.3736], ["N", 1.0, 0.3333, 0.3736], ["H", 0.3333, 1.0, 0.3512], ["H", 0.1667, 0.1667, 0.3512], ["H", 0.3333, 0.5, 0.3512], ["H", 0.5, 0.8333, 0.3512], ["H", 0.6667, 0.6667, 0.3512], ["H", 0.6667, 0.1667, 0.3512], ["H", 0.8333, 0.5, 0.3512], ["H", 0.0, 0.8333, 0.3512], ["H", 1.0, 0.3333, 0.3512], ["Ga", 0.9972, 0.4986, 0.9999], ["Ga", 0.1631, 0.8278, 0.9998], ["Ga", 0.9974, 0.9969, 0.0006], ["Ga", 0.1681, 0.3339, 0.9998], ["Ga", 0.3337, 0.6694, 0.0022], ["Ga", 0.3318, 0.1644, 0.0001], ["Ga", 0.5028, 0.5089, 0.0014], ["Ga", 0.67, 0.8371, 0.0003], ["Ga", 0.5008, 0.0021, 0.9997], ["Ga", 0.665, 0.3348, 0.9973], ["Ga", 0.8338, 0.6694, 0.001], ["Ga", 0.8387, 0.1688, 0.9971], ["N", 0.165, 0.6634, 0.0147], ["N", 0.3322, 0.9981, 0.0142], ["N", 0.1644, 0.165, 0.0136], ["N", 0.3331, 0.5012, 0.0146], ["N", 0.5031, 0.8359, 0.0139], ["N", 0.4997, 0.3367, 0.0128], ["N", 0.67, 0.6721, 0.0149], ["N", 0.834, 0.0023, 0.0139], ["N", 0.6704, 0.1709, 0.0125], ["N", 0.8305, 0.5007, 0.0133], ["N", 0.9997, 0.8333, 0.0146], ["N", 0.0013, 0.3336, 0.0137], ["Ga", 0.166, 0.6661, 0.0571], ["Ga", 0.3332, 0.9995, 0.0567], ["Ga", 0.1664, 0.1665, 0.0567], ["Ga", 0.3328, 0.4996, 0.0572], ["Ga", 0.5009, 0.8343, 0.057], ["Ga", 0.5005, 0.3336, 0.0563], ["Ga", 0.6674, 0.6677, 0.0574], ["Ga", 0.8334, 0.001, 0.0567], ["Ga", 0.6679, 0.1678, 0.0558], ["Ga", 0.8326, 0.4996, 0.0565], ["Ga", 0.0003, 0.8335, 0.0571], ["Ga", 0.9998, 0.3329, 0.0564], ["N", 0.0, 0.5, 0.071], ["N", 0.1667, 0.8333, 0.071], ["N", 0.0, 0.0, 0.071], ["N", 0.1667, 0.3333, 0.071], ["N", 0.3333, 0.6667, 0.071], ["N", 0.3333, 0.1667, 0.071], ["N", 0.5, 0.5, 0.071], ["N", 0.6667, 0.8333, 0.071], ["N", 0.5, 0.0, 0.071], ["N", 0.6667, 0.3333, 0.071], ["N", 0.8333, 0.6667, 0.071], ["N", 0.8333, 0.1667, 0.071], ["Ga", 0.0, 0.5, 0.114], ["Ga", 0.1667, 0.8333, 0.114], ["Ga", 0.0, 0.0, 0.114], ["Ga", 0.1667, 0.3333, 0.114], ["Ga", 0.3333, 0.6667, 0.114], ["Ga", 0.3333, 0.1667, 0.114], ["Ga", 0.5, 0.5, 0.114], ["Ga", 0.6667, 0.8333, 0.114], ["Ga", 0.5, 0.0, 0.114], ["Ga", 0.6667, 0.3333, 0.114], ["Ga", 0.8333, 0.6667, 0.114], ["Ga", 0.8333, 0.1667, 0.114], ["N", 0.1667, 0.6667, 0.128], ["N", 0.3333, 1.0, 0.128], ["N", 0.1667, 0.1667, 0.128], ["N", 0.3333, 0.5, 0.128], ["N", 0.5, 0.8333, 0.128], ["N", 0.5, 0.3333, 0.128], ["N", 0.6667, 0.6667, 0.128], ["N", 0.8333, 1.0, 0.128], ["N", 0.6667, 0.1667, 0.128], ["N", 0.8333, 0.5, 0.128], ["N", 0.0, 0.8333, 0.128], ["N", 1.0, 0.3333, 0.128], ["Ga", 0.1667, 0.6667, 0.1709], ["Ga", 0.3333, 1.0, 0.1709], ["Ga", 0.1667, 0.1667, 0.1709], ["Ga", 0.3333, 0.5, 0.1709], ["Ga", 0.5, 0.8333, 0.1709], ["Ga", 0.5, 0.3333, 0.1709], ["Ga", 0.6667, 0.6667, 0.1709], ["Ga", 0.8333, 1.0, 0.1709], ["Ga", 0.6667, 0.1667, 0.1709], ["Ga", 0.8333, 0.5, 0.1709], ["Ga", 0.0, 0.8333, 0.1709], ["Ga", 1.0, 0.3333, 0.1709], ["N", 0.0, 0.5, 0.185], ["N", 0.1667, 0.8333, 0.185], ["N", 0.0, 0.0, 0.185], ["N", 0.1667, 0.3333, 0.185], ["N", 0.3333, 0.6667, 0.185], ["N", 0.3333, 0.1667, 0.185], ["N", 0.5, 0.5, 0.185], ["N", 0.6667, 0.8333, 0.185], ["N", 0.5, 0.0, 0.185], ["N", 0.6667, 0.3333, 0.185], ["N", 0.8333, 0.6667, 0.185], ["N", 0.8333, 0.1667, 0.185], ["Ga", 0.0, 0.5, 0.2279], ["Ga", 0.1667, 0.8333, 0.2279], ["Ga", 0.0, 0.0, 0.2279], ["Ga", 0.1667, 0.3333, 0.2279], ["Ga", 0.3333, 0.6667, 0.2279], ["Ga", 0.3333, 0.1667, 0.2279], ["Ga", 0.5, 0.5, 0.2279], ["Ga", 0.6667, 0.8333, 0.2279], ["Ga", 0.5, 0.0, 0.2279], ["Ga", 0.6667, 0.3333, 0.2279], ["Ga", 0.8333, 0.6667, 0.2279], ["Ga", 0.8333, 0.1667, 0.2279], ["N", 0.1667, 0.6667, 0.2419], ["N", 0.3333, 1.0, 0.2419], ["N", 0.1667, 0.1667, 0.2419], ["N", 0.3333, 0.5, 0.2419], ["N", 0.5, 0.8333, 0.2419], ["N", 0.5, 0.3333, 0.2419], ["N", 0.6667, 0.6667, 0.2419], ["N", 0.8333, 1.0, 0.2419], ["N", 0.6667, 0.1667, 0.2419], ["N", 0.8333, 0.5, 0.2419], ["N", 0.0, 0.8333, 0.2419], ["N", 1.0, 0.3333, 0.2419], ["H", 0.3333, 1.0, 0.2643], ["H", 0.1667, 0.1667, 0.2643], ["H", 0.3333, 0.5, 0.2643], ["H", 0.5, 0.8333, 0.2643], ["H", 0.6667, 0.6667, 0.2643], ["H", 0.6667, 0.1667, 0.2643], ["H", 0.8333, 0.5, 0.2643], ["H", 0.0, 0.8333, 0.2643], ["H", 1.0, 0.3333, 0.2643], ["O", 0.516, 0.0053, 0.6572], ["Y", 0.7231, 0.8964, 0.8154], ["O", 0.686, 0.8452, 0.6535], ["Y", 0.2111, 0.3569, 0.7583], ["O", 0.4329, 0.3991, 0.7711], ["Y", 0.351, 0.502, 0.6877], ["O", 0.6171, 0.466, 0.9028], ["O", 0.9755, 0.2216, 0.7078], ["O", 0.2684, 0.2067, 0.9055], ["O", 0.4651, 0.0674, 0.8997], ["O", 0.867, 0.4105, 0.6977], ["O", 0.9938, 0.1771, 0.768], ["Y", 0.3939, 0.2105, 0.7429], ["O", 0.9151, 0.9677, 0.7251], ["O", 0.2977, 0.1423, 0.6581], ["O", 0.9859, 0.7303, 0.8419], ["Y", 0.4377, 0.3588, 0.934], ["Y", 0.5231, 0.8295, 0.6804], ["O", 0.6568, 0.7349, 0.9086], ["O", 0.3602, 0.8111, 0.7135], ["O", 0.4989, 0.0079, 0.9596], ["O", 0.1678, 0.8999, 0.8928], ["O", 0.869, 0.7052, 0.9024], ["O", 0.2101, 0.337, 0.8072], ["O", 0.3617, 0.5745, 0.7402], ["Y", 0.0371, 0.88, 0.7477], ["O", 0.5626, 0.8679, 0.8454], ["O", 0.8558, 0.5816, 0.7839], ["Ta", 0.958, 0.3933, 0.8808], ["O", 0.9887, 0.4166, 0.8412], ["O", 0.1522, 0.5152, 0.7024], ["O", 0.0776, 0.6864, 0.7333], ["O", 0.6794, 0.0061, 0.7112], ["O", 0.5133, 0.5477, 0.9614], ["Ta", 0.8425, 0.0925, 0.7406], ["O", 0.3324, 0.7855, 0.771], ["O", 0.3273, 0.1589, 0.9599], ["O", 0.8005, 0.2415, 0.7502], ["Y", 0.6792, 0.1891, 0.6861], ["O", 0.491, 0.1132, 0.7154], ["Ta", 0.8297, 0.8224, 0.9345], ["Y", 0.9313, 0.3004, 0.8012], ["O", 0.8352, 0.6578, 0.6571], ["O", 0.346, 0.675, 0.961], ["O", 0.786, 0.3352, 0.8989], ["O", 0.0215, 0.5077, 0.6517], ["Y", 0.678, 0.1585, 0.9334], ["O", 0.47, 0.1063, 0.7779], ["Y", 0.0816, 0.1022, 0.8077], ["Y", 0.1607, 0.507, 0.9353], ["Y", 0.4346, 0.4523, 0.8178], ["O", 0.4463, 0.8024, 0.9078], ["O", 0.8531, 0.2136, 0.6557], ["Y", 0.5084, 0.9656, 0.748], ["O", 0.6984, 0.9622, 0.7682], ["O", 0.6468, 0.6619, 0.7973], ["O", 0.0953, 0.4826, 0.7643], ["Ta", 0.8314, 0.6775, 0.8143], ["O", 0.1815, 0.994, 0.7123], ["O", 0.1785, 0.3381, 0.9591], ["O", 0.151, 0.8079, 0.9607], ["O", 0.6619, 0.3417, 0.9561], ["Ta", 0.6566, 0.6076, 0.8747], ["O", 0.9409, 0.9562, 0.9034], ["O", 0.1532, 0.3346, 0.6585], ["O", 0.433, 0.2583, 0.8312], ["O", 0.0454, 0.5612, 0.9004], ["Y", 0.818, 0.826, 0.6856], ["O", 0.7173, 0.2623, 0.814], ["Y", 0.1282, 0.136, 0.6877], ["O", 0.3595, 0.6603, 0.656], ["O", 0.3682, 0.5231, 0.9161], ["Ta", 0.0021, 0.8558, 0.873], ["Ta", 0.4897, 0.6862, 0.9348], ["O", 0.8282, 0.681, 0.9592], ["Y", 0.3056, 0.9705, 0.9372], ["O", 0.8485, 0.1632, 0.957], ["Ta", 0.2332, 0.6532, 0.7431], ["Y", 0.854, 0.4732, 0.7433], ["Y", 0.015, 0.6565, 0.6841], ["Ta", 0.0103, 0.3664, 0.6788], ["O", 0.5853, 0.6618, 0.7027], ["O", 0.8912, 0.1057, 0.8212], ["O", 0.6459, 0.3227, 0.6562], ["Y", 0.0691, 0.1613, 0.9284], ["O", 0.4862, 0.4746, 0.6563], ["O", 0.6266, 0.4208, 0.7302], ["O", 0.1911, 0.0891, 0.7683], ["O", 0.1096, 0.0238, 0.8505], ["O", 0.9859, 0.4914, 0.9597], ["O", 0.2919, 0.3086, 0.7157], ["Ta", 0.5298, 0.9455, 0.8785], ["Y", 0.3203, 0.1108, 0.8715], ["O", 0.9218, 0.8634, 0.7951], ["O", 0.4591, 0.0314, 0.8442], ["Y", 0.5869, 0.5877, 0.7491], ["O", 0.677, 0.8284, 0.9582], ["O", 0.9687, 0.9721, 0.9594], ["Y", 0.656, 0.4904, 0.6829], ["O", 0.9828, 0.9834, 0.6572], ["O", 0.7955, 0.7905, 0.8521], ["O", 0.0495, 0.3179, 0.9019], ["O", 0.4885, 0.5646, 0.8599], ["Ta", 0.5291, 0.1699, 0.8158], ["O", 0.8539, 0.6784, 0.7152], ["Y", 0.3249, 0.9858, 0.6813], ["O", 0.7024, 0.0496, 0.8933], ["O", 0.1642, 0.8147, 0.6559], ["O", 0.7001, 0.5271, 0.8409], ["Y", 0.8405, 0.5194, 0.9301]]}, "definitions": "The barrier for holes is the channel's valence edge less the insulator's, and that for electrons is the insulator's conduction edge less the channel's. By our own rule, the glass's valence edge passes over one filled level for every 20 anions, which in oxides usually puts it 0.2 to 0.7 eV under the highest, and with nitrogen can put it further. Its conduction edge passes over up to as many empty levels that are spread over fewer than ten atoms.", "run_times": ["r²SCAN and HSE06 on the channel's crystal (4 atoms): 11 s on 16 vCPUs (Intel Xeon).", "melt, quench and vibrations of the glass with PET-MAD, 6 runs (101 atoms): 1,270 to 1,423 s each on 4 vCPUs (AMD EPYC).", "r²SCAN relaxation of the glass in the DFT code, 6 runs (101 atoms): 115 to 1,038 s each on 16 vCPUs (AMD EPYC, Intel Xeon).", "levels of the glass in the DFT code, once with HSE06 and twice with dielectric-dependent PBE0, 6 runs (101 atoms): 307 to 433 s each on 16 vCPUs (Intel Xeon).", "melt and quench of the insulator on the channel with PET-MAD, 10 runs (278 atoms): 794 to 2,081 s each on 16 vCPUs (AMD EPYC, Intel Xeon).", "r²SCAN relaxation of the stack in the DFT code, 10 runs (368 atoms): 452 to 675 s each on 16 vCPUs (AMD EPYC, Intel Xeon)."]}